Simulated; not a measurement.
{"formula": "Zr2ON2", "space_group": "P1", "property": "Bader charges", "method": {"name": "r²SCAN, with Bader's analysis of the density", "program": "our DFT code", "known_error": "In our tests on over 100 crystals, our DFT code's and VASP's mean charges of an element differed by 0.01 e in the median, and by about 0.3 e at most, in perchlorates, where our DFT code's match a calculation with all the electrons."}, "notes": ["Sites are numbered by element in the order of the structure's list, and are given only where an element's atoms differ by 0.05 e or more.", "A Bader charge is not an oxidation state: in a salt it's usually smaller, and in an alloy it also counts how the atoms share the space.", "Our own script averages the atoms' charges, and gives any maximum of the density on a bond between two like atoms of a non-metal or metalloid to those atoms.", "The remaining notes are on the crystal's structure and ground state.", "The gap in r²SCAN is typically 20 to 30% too narrow, by our tests."], "structure": {"cell": {"a": 8.777, "b": 8.786, "c": 8.788, "alpha": 109.71, "beta": 109.34, "gamma": 109.31}, "sites": [["Zr", "1a", 0, 0, 0], ["Zr", "1a", 0.004, 0.5099, 0.4992], ["Zr", "1a", 0.0351, 0.2796, 0.8207], ["Zr", "1a", 0.2225, 0.2493, 0.5355], ["Zr", "1a", 0.2473, 0.0359, 0.7747], ["Zr", "1a", 0.2605, 0.5412, 0.2873], ["Zr", "1a", 0.2934, 0.8271, 0.0347], ["Zr", "1a", 0.4725, 0.7924, 0.7537], ["Zr", "1a", 0.5028, 0.5677, 0.0658], ["Zr", "1a", 0.5109, 0.0701, 0.5654], ["Zr", "1a", 0.5504, 0.2949, 0.3203], ["Zr", "1a", 0.7196, 0.7535, 0.5402], ["Zr", "1a", 0.7482, 0.0362, 0.2739], ["Zr", "1a", 0.7692, 0.5461, 0.7876], ["Zr", "1a", 0.8046, 0.3288, 0.043], ["Zr", "1a", 0.9827, 0.7977, 0.2549], ["O", "1a", 0.2481, 0.5767, 0.0516], ["O", "1a", 0.2707, 0.5037, 0.5233], ["O", "1a", 0.2894, 0.0822, 0.0554], ["O", "1a", 0.4822, 0.3186, 0.5484], ["O", "1a", 0.5314, 0.0742, 0.8361], ["O", "1a", 0.7137, 0.5313, 0.0163], ["O", "1a", 0.7709, 0.8107, 0.3301], ["O", "1a", 0.9903, 0.2842, 0.5591], ["N", "1a", 0.0227, 0.2704, 0.0589], ["N", "1a", 0.0301, 0.5844, 0.2988], ["N", "1a", 0.0311, 0.7632, 0.0247], ["N", "1a", 0.2155, 0.769, 0.7521], ["N", "1a", 0.2292, 0.9983, 0.5159], ["N", "1a", 0.3027, 0.3142, 0.8199], ["N", "1a", 0.4821, 0.4921, 0.2687], ["N", "1a", 0.4941, 0.8111, 0.5163], ["N", "1a", 0.5171, 0.032, 0.3188], ["N", "1a", 0.5308, 0.7978, 0.016], ["N", "1a", 0.7239, 0.777, 0.799], ["N", "1a", 0.7433, 0.262, 0.2359], ["N", "1a", 0.7876, 0.2981, 0.7713], ["N", "1a", 0.7993, 0.5456, 0.5578], ["N", "1a", 0.9843, 0.0045, 0.7354], ["N", "1a", 0.9974, 0.0536, 0.2566]], "relaxed_in": "r²SCAN", "starting_structure": "a calculated one from the Materials Project"}, "values": {"mean_charges_e": {"Zr": 2.46, "O": -1.41, "N": -1.76}, "charges_of_unlike_sites_e": {"Zr1": 2.43, "Zr2": 2.46, "Zr3": 2.45, "Zr4": 2.49, "Zr5": 2.47, "Zr6": 2.49, "Zr7": 2.46, "Zr8": 2.48, "Zr9": 2.48, "Zr10": 2.44, "Zr11": 2.46, "Zr12": 2.43, "Zr13": 2.46, "Zr14": 2.47, "Zr15": 2.45, "Zr16": 2.46}, "mean_basin_volumes_Å3": {"Zr": 10.9, "O": 13.4, "N": 15.0}}, "ground_state": {"method": "r²SCAN", "program": "our DFT code", "energy_above_hull_meV_per_atom": 0, "magnetic_order": "none"}, "run_times": {"this_property": ["Our DFT code, r²SCAN single point with Bader charges (40 atoms, 96 k-points): 55 s on 16 vCPUs (AMD EPYC)."]}}